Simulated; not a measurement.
{"formula": "BaVO2(PO4)", "space_group": "P2_1/c", "property": "refractive index and optical absorption", "method": {"name": "r²SCAN by independent particles, moved to HSE06's gap, without excitons, local fields, phonons or spin–orbit coupling", "program": "dft", "known_error": "In our tests on 54 crystals with direct gaps over 1.2 eV, it missed the refractive index measured below the gap by 3% on average, while Abbe numbers were about a quarter too high, and absorption near the edge was often only half the measured."}, "notes": ["The onsets share the error of HSE06's gap. In our tests on 35 oxides of early transition metals to which it gave over 4 eV, HSE06's gap was always wider than the measured one, mostly an edge of absorption, by 1.0 eV on average.", "The remaining notes are on the crystal's structure and ground state.", "In our tests on thirteen oxides of pentavalent V, the gap in r²SCAN was from 13% narrower than the measured one to 30% wider, and more often wider."], "values": {"refractive_index_at_long_wavelengths": 1.9, "electronic_permittivity": 3.6, "refractive_index_at_589_nm": 1.95, "refractive_index_at_589_nm_by_polarisation": {"at 43° from c": 1.87, "at 42° from a": 1.96, "along b": 2.0}, "birefringence_at_long_wavelengths": 0.115, "birefringence_at_589_nm": 0.13, "abbe_number": 25, "onset_of_direct_absorption_at_1_per_μm_eV": 4.21, "onset_above_band_gap_eV": 0.11, "onset_of_direct_absorption_at_10_per_μm_eV": 4.5, "direct_absorption_at_589_nm_per_μm": 0, "efficiency_of_an_ideal_solar_cell_0.5_μm_thick_by_direct_absorption_percent": 0.0}, "structure": {"cell": {"a": 5.704, "b": 10.027, "c": 8.69, "beta": 91.11}, "sites": [["Ba", "4e", 0.1497, 0.1903, 0.0865], ["V", "4e", 0.3442, 0.5875, 0.0849], ["P", "4e", 0.3474, 0.6163, 0.7201], ["O", "4e", 0.0975, 0.6296, 0.1601], ["O", "4e", 0.1289, 0.5859, 0.6255], ["O", "4e", 0.2845, 0.6689, 0.884], ["O", "4e", 0.311, 0.0675, 0.516], ["O", "4e", 0.4862, 0.0181, 0.2339], ["O", "4e", 0.4936, 0.2238, 0.8515]], "relaxed_in": "r²SCAN", "starting_structure": "a measured one from the Crystallography Open Database"}, "ground_state": {"method": "r²SCAN", "program": "dft", "energy_above_hull_meV_per_atom": 0, "magnetic_order": "none"}, "notes_on_the_results": {"notes": ["Every transition is moved up by 1.31 eV, which makes the least direct gap 4.19 eV, as in HSE06. The band gap in HSE06 is 4.10 eV, and without phonons nothing is absorbed between the two.", "The transition across r²SCAN's least direct gap, at Γ, is weak: its Kane energy 2|p|²/m is 0.05 eV, as a mean over polarisations. The first transition at that point whose mean Kane energy is 1 eV or more lies 1.27 eV higher.", "Some polarisation reaches 1 per μm at 4.19 eV, and at 4.44 eV all of them do, a spread of 0.26 eV. The first polarisation lies nearly perpendicular to the ab plane and the last at 13° from a, 84° apart.", "Up to 11 eV, the mean ε₂, smoothed, has peaks of 3.6 at 5.1 eV, 2.9 at 7.9 eV, 2.8 at 9.2 eV and 3.0 at 10.3 eV."]}, "run_times": {"this_property": ["HSE06 single point with band energies (36 atoms, 24 k-points, bands at 1 k-point): 37 s on 32 vCPUs (AMD EPYC).", "r²SCAN single point with independent-particle optics, 2 runs (36 atoms, 45 k-points): 23 s (1 k-point for the optics, 96 empty bands) and 6.5 min (147 empty bands) on 16 vCPUs (AMD EPYC).", "Together these used 2.2 vCPU-hours."]}}